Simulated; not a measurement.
{"formula": "MgSiO3", "space_group": "Pnma", "property": "point defect", "of": {"defect": "Mg on Si's site"}, "method": {"name": "r²SCAN supercell at one k-point, searched from several starting structures in PBEsol, corrected for its size, and set against HSE06's band edges", "program": "VASP 6.6.1, with our DFT code for the band edges and the permittivity, and pydefect 0.10.1 for the correction", "known_error": "This sort of defect wasn't checked systematically, but donors' levels deeper than 0.1 eV were 0.4 eV from measured ones on average, and anion vacancies' 0.6 eV, and localised holes were up to 0.8 eV too deep; formation energies were 0.5 eV off for Schottky and Frenkel pairs, nearly all in halides, and a like calculation of neutral oxygen vacancies was 0.8 eV off."}, "notes": ["Charges from +4 to −2 were calculated, in a supercell of 80 atoms whose images lie 9.5 Å apart. There, at one mean-value k-point, away from Γ, VASP relaxed 27 defect structures with PBEsol, and then, with r²SCAN, the best at each charge that the defect held. A relaxation stops, often at its first step in the second functional, once it is predicted to gain under 4 meV more in the first or 8 meV in the second, and that gain is counted. One that runs out of steps may have up to 50 meV left. The size correction (after Kumagai and Oba) uses a static permittivity of 13 to 24 by axis.", "The remaining notes are on the crystal's structure and ground state.", "The measured crystal that matches it was made under high pressure, and may be only metastable at normal pressure.", "A real form can lie above another if it is made at high pressure or temperature. DFT can also misrank two forms, as r²SCAN puts rutile above anatase, and hcp Co above bcc.", "The gap in r²SCAN is typically 20 to 30% too narrow, by our tests."], "caution": "Some of these results are doubtful; see the notes after them.", "values": {"host_band_gap_eV": 7.93, "stable_charges": [0, -1, -2], "further_charges_may_be_stable": true, "transition_levels": [{"charges": "0/-1", "above_valence_band_eV": null, "below_conduction_band_eV": null}, {"charges": "-1/-2", "above_valence_band_eV": 2.0, "below_conduction_band_eV": 5.94, "kind": "hole localised at the defect"}], "formation_energy_with_fermi_level_at_valence_band_top_eV": {"0": null, "-1": 4.48, "-2": 6.48}, "formation_energy_with_fermi_level_in_mid_gap_eV": -1.46, "growth_for_these_energies": {"favours_the_defect": "most", "chemical_potentials_from_elements_at_0_K_eV": {"Mg": -5.14, "Si": -6.86}, "in_equilibrium_with": ["the phases into which the crystal would decompose, in its place", "O₂ gas at 1000 K and 1 bar", "solid SiO₂ from the Materials Project", "solid Mg₂SiO₄ from the Materials Project"]}, "opposite_growth": {"chemical_potentials_from_elements_at_0_K_eV": {"Mg": -1.71, "Si": 0.0}, "in_equilibrium_with": ["the phases into which the crystal would decompose, in its place", "elemental Si", "solid SiO₂ from the Materials Project", "solid Mg₂SiO₄ from the Materials Project"], "adds_to_formation_energy_eV": 3.43}, "unpaired_electrons": {"-1": 1, "-2": 0}, "capture_of_a_carrier": {"charge_before": -1, "captures": "electron", "zero_phonon_line_eV": 5.94, "relaxation_energy_eV": 1.66, "mean_phonon_energy_meV": 83, "huang_rhys_factor": 20.0, "classical_barrier_to_nonradiative_capture_eV": 2.75, "emission_peak_if_radiative_eV": 4.28, "emission_width_at_300_K_eV": 0.91}}, "structure": {"cell": {"a": 4.933, "b": 6.899, "c": 4.774}, "sites": [["Mg", "4c", 0.0576, 0.25, 0.4849], ["Si", "4a", 0, 0, 0], ["O", "4c", 0.466, 0.25, 0.6034], ["O", "8d", 0.2015, 0.5534, 0.6965]], "relaxed_in": "r²SCAN", "starting_structure": "a measured one from the Crystallography Open Database"}, "ground_state": {"method": "r²SCAN", "program": "our DFT code", "energy_above_hull_meV_per_atom": 201, "magnetic_order": "none"}, "notes_on_the_results": {"notes": ["Aligned by the mean electrostatic potential, HSE06's valence-band top lies 0.93 eV below r²SCAN's, and its conduction-band bottom 0.14 eV above r²SCAN's, whose gap is 6.87 eV with the supercell's settings. Unless it is said below, a deep level stays put while those edges move, so its depth changes by that edge's shift.", "The level (0/−1) isn't given: a further hole may well be held like the one before it, but this method can't show how deeply. At the level (−1/−2) the hole is localised on a pair of O that were 2.44 Å apart. Its energy is taken from the orbital that it empties, in the distorted cell with that orbital filled, since r²SCAN would spread it out, and moves with the valence-band top from r²SCAN to HSE06. It isn't known whether the defect can turn positive.", "At a charge of −2, it has 6 O at 1.95 Å, where Si had 6 O at 1.79 Å. At a charge of −1 the defect has the localised hole. It is shared by two O, which close from 2.44 to 2.18 Å and hold 55% and 33% of its orbital.", "These energies put the crystal 194 meV per atom above its competing phases of other formulas, so it is taken as level with them, which narrows the chemical potentials' range or fixes them.", "At a charge of −1 the defect can capture an electron from the conduction-band bottom, which frees 5.94 eV. The atoms then move, by 1.6 amu^½ Å in mass-weighted distance, and give 1.66 eV to phonons, so the emission peaks at 4.28 eV. Of that relaxation, 0.51 eV is the correction for the cell's size, mostly for the ions' polarisation beyond it. The motion and its forces are only those within the cell. By the forces that set off that motion, the phonons' mean energy is 83 meV, and so the Huang–Rhys factor is 20. That makes the band 0.88 eV wide at half its height in the cold, and 0.91 eV at 300 K. The two states' parabolas cross 2.7 eV up, which is the classical barrier to capture without light. Any error in HSE06's gap passes into these energies. Stiff modes rule the phonons' mean energy, so the Huang–Rhys factor is a lower bound. In our tests in GaN, this method's emission peaks were 0.15 to 0.9 eV too low.", "These further numbers aren't settled. States at a charge of +2 and 0 aren't counted, since this method can't put a further, loosely held hole on the same footing as the trapped first one. If they are counted, then by r²SCAN's own states, at +4, +3, +2, +1, 0, −1 and −2, without the trapped one, (+2/0) lies 0.32 eV above the valence-band top, and (0/−1) lies 1.20 eV above the valence-band top.", "By this method a hole also traps itself in the perfect crystal, by 0.83 eV, so no more than the rest of its depth binds it to the defect.", "These numbers aren't settled, and are only for information. With the Fermi level at the valence-band top, the formation energy came out at 4.40 eV or less at a charge of 0. A bound isn't a run's energy, but that of the next charge with a weakly bound carrier added.", "O₂ is taken as no richer than at 1000 K and 1 bar, and all else is at 0 K. With the Fermi level less than 4.70 eV below the conduction-band bottom its energy is below zero, so it would form until it had pushed the Fermi level back. No growth is in equilibrium with so unstable a crystal. Its own atoms' chemical potentials are on average 0.19 eV higher than those that are used, and one element's may be many times that, which would shift the formation energies, but not the levels.", "Only the nearest neighbours are listed, so longer bonds may be left out. HSE06 often makes so wide a gap too narrow, by a few tenths of an eV or, in the widest, by over 2 eV, so levels may lie further from one edge or both than is given, and one just inside the true gap may be missed. The edges' error also passes into the formation energies of charged states, and of those with a shallow or localised carrier.", "The remaining notes are on the crystal's structure and ground state.", "The crystal lies 201 meV per atom above another structure of this formula, a measured one (COD 1548551) in space group P2_1/c."]}, "run_times": {"this_property": ["Our DFT code, r²SCAN single point (20 atoms, 72 k-points): 11 s on 4 vCPUs (Intel Xeon).", "Our DFT code, HSE06 single point with band energies (20 atoms, 32 k-points, bands at 1 k-point): 34 s on 16 vCPUs (Intel Xeon).", "Our DFT code, r²SCAN single point with band energies (20 atoms, 108 k-points, bands at 4 k-points): 12 s on 4 vCPUs (Intel Xeon).", "Our DFT code, r²SCAN DFPT Γ-point phonons, permittivity and Born charges with their ground state (20 atoms, 72 k-points, further k-points of its own for the field's response): 28 s on 16 vCPUs (AMD EPYC).", "pydefect, finite-size charge corrections, 35 runs: 2 to 4 s each on 4 vCPUs (Intel Xeon), summing to 73 s.", "Its runs, timed or not, include those on the perfect crystal, and any on an element, but not those behind its hull of competing phases."]}}